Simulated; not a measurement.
{"material": "A free film of antipolar orthorhombic (Pbca) ZrO2 with (100) faces, 6 layers of cations thick, at its crystal's own lattice, bare", "series": ["A free film of ZrO2, about 1.5 nm thick, at its crystal's own lattice, bare. What changes is the phase and its face.", "A free film of ZrO2 with faces that come from the fluorite cube's {100}, 6 layers of cations thick, at its crystal's own lattice, bare. What changes is the phase and its face.", "A free film of a compound in the phase antipolar orthorhombic (Pbca) with (100) faces, 6 layers of cations thick, at its crystal's own lattice, bare. What changes is the compound.", "A free film of antipolar orthorhombic (Pbca) ZrO2 with (100) faces, at its crystal's own lattice, bare. What changes is the thickness.", "A free film of antipolar orthorhombic (Pbca) ZrO2 with (100) faces, 6 layers of cations thick, bare. What changes is the strain.", "A free film of antipolar orthorhombic (Pbca) ZrO2 with (100) faces, 6 layers of cations thick, at its crystal's own lattice, with both faces ended alike. What changes is the ending.", "A free film of antipolar orthorhombic (Pbca) ZrO2 with (100) faces, 6 layers of cations thick, at its crystal's own lattice, bare. What changes is the cell, in which a larger one allows more reconstructions."], "method": "Plane-wave PAW DFT in VASP 6.6.1, with static nuclei and a 600 eV cutoff, on a neutral periodic film of Zr12O24 with 14 Å of vacuum and a dipole correction. It was cut from the crystal's r²SCAN+rVV10 structure (indexed on a cell of 10.068, 5.263 and 5.085 Å at 90.0°, 90.0° and 90.0°), with a face of 5.085 × 5.263 Å at 90.0°. Energies are on a 2×2 k-mesh that is shifted off Γ. Levels are on a 2×2 one with Γ, which can miss a band's edge, and so are HSE06's energies, as differences from r²SCAN+rVV10's. One-shot HSE06 is HSE06's energy and levels on r²SCAN+rVV10's orbitals, without self-consistency. There is no vibrational energy, substrate or electrode. The learned potential PET-MAD, with an electrostatic term of ours, relaxed 154 arrangements of a face on 1 cut between the layers of cations, with the inside held, and then 20 whole films. It also relaxed 46 starts made from the forms that like films take at another thickness or strain, in a smaller cell or in a like compound. With steps from PET-MAD, r²SCAN+rVV10 relaxed 4 structures, and this is the lowest that keeps the phase. The others ended +0.13, -0.64 and -1.09 eV from it. No larger cell was searched, and no other phase unless this film or a like one fell into it. Every atom was free, with no symmetry. The other functionals' values are single points on that structure and on its crystal's. By our own marks, a film keeps its phase if at most a twentieth of its middle layers' bonds break, as few are new, and as vectors they lie within 0.35 Å of the crystal's on average. A bond that moves by over 1.2 Å counts as broken.", "known_errors": ["r²SCAN+rVV10's bare surface energies, as means over Wulff shapes, against 17 measured on oxides, nearly all by calorimetry on powders: 28% off on average (our mark is 25%), and 7 are too large in size; the changes between them are 79% off (mark 50%), and 37 of 49 go the right way. This missed our marks. The measurements disagree too: monoclinic ZrO2 has 3.45 J/m² by its heat of solution (Radha et al., 2009), and 1.93 by that of adsorbing water (Drazin and Castro, 2015).", "r²SCAN+rVV10's shifts of the outer atoms, against 18 from diffraction on TiO2, Al2O3, MgO and ZnO: 64% off on average (our mark is 40%), and 12 are too large in size; 16 of 18 have the right sign. This missed our marks.", "The crystals' ionisation energies in HSE06, one-shot or self-consistent, against 9 from photoemission on oxides and GaN: 7% off on average (our mark is 10%), and 3 are too large in size; the changes between them are 71% off (mark 50%), and 24 of 27 go the right way. This missed our marks.", "A search with twice the effort, from another seed, found a lower form, by over 0.02 J/m², in 0 of 40 bare films that keep their phase. The largest gain was 0.00 J/m², or 0% of their mean surface energy.", "The records give the forms so found, but a film with no such start may have missed as much.", "In PBEsol, Quantum ESPRESSO's energies for each area differ from VASP's by 1.1% on average, in 82 of our bare films.", "On average over the 319 of our bare ZrO2 films that had both, one-shot HSE06 differs from self-consistent HSE06 by 0.2% in the energy for each area, +0.05 eV (+0.6%) in the ionisation energy and +0.12 eV (+2.4%) in the gap."], "doubts": ["Some of these results are doubtful; see the notes after them."], "thickness_at_the_crystal's_density_nm": 1.51, "r²SCAN+rVV10_phase": "Of the 40 bonds that its middle has as cut, it has broken 0, and it has made 0 new. As vectors they lie 0.03 Å from the crystal's. The coordination there is 6.9. So it keeps its phase. It is only metastable, as another film that was found lies 1.09 eV a cell (91 meV per cation) lower in r²SCAN+rVV10, at the same lattice. Of the 40 bonds that that one's middle has as cut, it has broken 14, and it has made 7 new. As vectors they lie 0.96 Å from the crystal's. The coordination there is 6.5. So it has left its phase, as it was cut. Of the compound's crystals that we calculated, each turned and strained to fit, the nearest to its middle is monoclinic (P2₁/c), with the atoms a root-mean-square 0.21 Å off, and the next is non-polar orthorhombic (Pbcn), at 0.27 Å. That is no close fit.", "energies": {"about": "The film's energy over that of its crystal, for the area of its two faces, so it's their mean.", "surface_energy_J_per_m2": {"r²SCAN+rVV10": 2.118, "r²SCAN": 1.878, "PBEsol": 1.726, "LDA": 1.949, "one-shot HSE06": 1.755, "HSE06": 1.752, "spread_as_percent_of_the_main_value": 19}, "the_compound's_usual_phase": "monoclinic (P2₁/c)", "the_film's_energy_over_that_phase's_crystal_meV_per_cation": {"r²SCAN+rVV10": 610.7, "r²SCAN": 562.6, "PBEsol": 521.5, "LDA": 569.0, "one-shot HSE06": 543.1, "HSE06": 542.8}, "its_own_crystal's_part_of_that_meV_per_cation": {"r²SCAN+rVV10": 21.0, "r²SCAN": 39.8, "PBEsol": 41.0, "LDA": 26.4, "one-shot HSE06": 54.5, "HSE06": 55.1}}, "r²SCAN+rVV10_stress": {"about": "The film's stress beyond its crystal's, as the mean of its two faces. It's positive where a face would shrink, and x is along the cell's first axis.", "surface_stress_N_per_m": {"xx": -2.37, "yy": 0.65, "xy": 0.0}}, "levels_eV": {"the_top's_vacuum_over_the_bottom's": {"r²SCAN+rVV10": 0.0, "r²SCAN": 0.0, "PBEsol": 0.0, "LDA": 0.0, "HSE06": 0.0}, "about_the_edges": "Against the vacuum beside each face. The film's own edges are its last filled and first empty levels, wherever in the film they lie. The crystal's edges are those of the bulk, placed by the mean potential at the middle layers' cations, so they leave out surface states and confinement.", "the_film's_own_edges": {"r²SCAN+rVV10": {"top": {"ionisation_energy": 7.39, "electron_affinity": 3.31}, "bottom": {"ionisation_energy": 7.39, "electron_affinity": 3.32}, "gap": 4.08}, "one-shot HSE06": {"top": {"ionisation_energy": 8.13, "electron_affinity": 2.86}, "bottom": {"ionisation_energy": 8.13, "electron_affinity": 2.86}, "gap": 5.27}, "HSE06": {"top": {"ionisation_energy": 8.11, "electron_affinity": 2.94}, "bottom": {"ionisation_energy": 8.11, "electron_affinity": 2.95}, "gap": 5.17}}, "the_crystal's_edges": {"r²SCAN+rVV10": {"top": {"ionisation_energy": 7.77, "electron_affinity": 3.41}, "bottom": {"ionisation_energy": 7.77, "electron_affinity": 3.42}, "gap": 4.35}, "one-shot HSE06": {"top": {"ionisation_energy": 8.52, "electron_affinity": 2.95}, "bottom": {"ionisation_energy": 8.52, "electron_affinity": 2.95}, "gap": 5.57}, "HSE06": {"top": {"ionisation_energy": 8.53, "electron_affinity": 3.05}, "bottom": {"ionisation_energy": 8.53, "electron_affinity": 3.05}, "gap": 5.48}}}, "r²SCAN+rVV10_structure": {"about": "Coordinations are Hoppe's effective ones, with their weighted bond lengths. An anion's charge is Bader's, with its hydrogens'. A face's anions are those down to 1.2 Å under its outer layer of cations.", "space_group_within_0.05_A": "P2_1/c", "its_cut_leaves_two_like_faces": true, "the_crystal": {"coordination": 6.8, "bond_A": 2.151, "bader_charge_e": 2.68, "anions": ["8 O on 3 cations at 2.12 Å, -1.33 e", "8 O on 4 cations at 2.19 Å, -1.35 e"]}, "layers_of_cations_from_the_top": {"coordination": [5.4, 6.8, 6.9, 6.9, 6.8, 5.4], "bond_A": [2.088, 2.147, 2.153, 2.153, 2.147, 2.088], "bader_charge_e": [2.59, 2.67, 2.68, 2.68, 2.67, 2.59]}, "spacings_between_them_A": [2.275, 2.715, 2.321, 2.715, 2.275], "their_changes_from_the_crystal's_percent": [-2.1, 0.2, -0.2, 0.2, -2.1], "each_face's_anions_and_any_foreign_ones_inside": {"top": ["2 O on 2 cations at 1.99 Å, -1.23 e", "2 O on 4 cations at 2.23 Å, -1.37 e"], "bottom": ["2 O on 2 cations at 1.99 Å, -1.23 e", "2 O on 4 cations at 2.23 Å, -1.37 e"]}, "cell_A": [[5.085, 0.0, 0.0], [0.0, 5.263, 0.0], [0.0, 0.0, 28.3]], "fractional_positions": {"O": "0.5888 0.3431 0.7524; 0.0889 0.1545 0.7524; 0.5048 0.7688 0.6880; 0.0048 0.7286 0.6880; 0.4932 0.2461 0.6666; 0.9932 0.2514 0.6666; 0.8727 0.8731 0.6034; 0.3727 0.6243 0.6034; 0.3684 0.1215 0.5743; 0.8684 0.3757 0.5743; 0.0011 0.7599 0.5082; 0.5011 0.7370 0.5082; 0.4980 0.2599 0.4918; 0.9980 0.2369 0.4918; 0.1307 0.6214 0.4257; 0.6307 0.8756 0.4257; 0.6263 0.3730 0.3966; 0.1264 0.1242 0.3966; 0.5058 0.7514 0.3334; 0.0058 0.7460 0.3334; 0.9942 0.2688 0.3120; 0.4942 0.2287 0.3120; 0.9102 0.8431 0.2476; 0.4103 0.6546 0.2476", "Zr": "0.7623 0.0637 0.7173; 0.2623 0.4339 0.7173; 0.2489 0.9550 0.6370; 0.7489 0.5423 0.6369; 0.2459 0.4616 0.5410; 0.7459 0.0352 0.5410; 0.7532 0.5353 0.4590; 0.2532 0.9616 0.4590; 0.7502 0.0424 0.3631; 0.2501 0.4550 0.3631; 0.2367 0.9339 0.2827; 0.7367 0.5637 0.2827"}}, "notes_on_the_results": {"doubts": ["Any faces with which it leaves its phase are passed over, so its faces needn't be those that it has at other thicknesses.", "No barrier towards the lower film was calculated, so this one may only rest on a shoulder on the way there."]}, "run_times": ["a crystal's r²SCAN+rVV10 relaxation in VASP, with steps from PET-MAD, 10 runs (12 to 24 atoms): 274 to 1,537 s each on 16 vCPUs (AMD EPYC, Intel Xeon).", "a search of the faces with the learned potential PET-MAD, 2 runs (36 atoms): 247 to 404 s each on 16 vCPUs (AMD EPYC, Intel Xeon).", "a film's r²SCAN+rVV10 relaxation in VASP, with steps from PET-MAD, 4 runs (36 atoms): 351 to 1,278 s each on 16 vCPUs (AMD EPYC, Intel Xeon).", "relaxations with the learned potential PET-MAD, 6 runs (36 atoms): 47 to 71 s each on 8 vCPUs (AMD EPYC, Intel Xeon).", "a film's single points in VASP, in r²SCAN+rVV10, r²SCAN, PBEsol and the LDA, with Bader's charges by critic2 (36 atoms): 702 s on 16 vCPUs (AMD EPYC).", "a film's one-shot HSE06 single point in VASP, after one in r²SCAN+rVV10 (36 atoms): 485 s on 16 vCPUs (AMD EPYC).", "a film's HSE06 single point in VASP, after one in r²SCAN+rVV10 (36 atoms): 2,006 s on 32 vCPUs (Intel Xeon).", "a crystal's single points in VASP, in r²SCAN+rVV10, r²SCAN, PBEsol and the LDA, with Bader's charges by critic2 (24 atoms): 333 s on 8 vCPUs (AMD EPYC).", "a crystal's one-shot HSE06 single point in VASP, after one in r²SCAN+rVV10, 2 runs (24 atoms): 216 to 330 s each on 16 vCPUs (AMD EPYC).", "a crystal's HSE06 single point in VASP, after one in r²SCAN+rVV10, 3 runs (12 to 24 atoms): 1,148 to 4,087 s each on 32 vCPUs (AMD EPYC).", "a crystal's single points in VASP, in r²SCAN+rVV10, r²SCAN, PBEsol and the LDA, with Bader's charges by critic2, 2 runs (12 to 24 atoms): 179 to 523 s each on 16 vCPUs (AMD EPYC).", "a crystal's one-shot HSE06 single point in VASP, after one in r²SCAN+rVV10 (12 atoms): 197 s on 8 vCPUs (AMD EPYC).", "a crystal's r²SCAN+rVV10 relaxation in VASP, with steps from PET-MAD, 2 runs (12 atoms): 330 to 446 s each on 8 vCPUs (Intel Xeon)."]}